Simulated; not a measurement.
{"material": "amorphous Zn₈₀Sn₂₀ oxide", "family": "amorphous oxide semiconductors", "design": {"base": "Zn", "second": "Sn", "second_percent": 20, "third": null, "third_percent": 0, "fourth": null, "fourth_percent": 0}, "nominal_atomic_percent": {"O": 54.55, "Sn": 9.09, "Zn": 36.36}, "method": "One cell of this glass, which learned potentials quenched from the melt and DFT then relaxed. One cell's values scatter about the glass's. Springs kept the hot anions from pairing. So fast a quench leaves more disorder than a real glass has, and the composition may really crystallise or unmix. VASP then calculated the cells in r²SCAN+rVV10 at one k-point, without spin. A cell counts as relaxed if no force is over 0.15 eV/Å. A learned potential proposes how the ions follow a strain or a field, and directions in which it slides are pinned. That can leave one cell's modulus a fifth too high. The moduli are Voigt's averages, an upper bound. Neighbours are counted within 1.32 times the cation's usual distance to its three nearest anions, and their means are over the cations. The mean bond length averages each kind of bond's median. The formation energy is from the elements' crystals and molecules, whose runs had their own cutoff and k-meshes, with no correction. The electrons' responses are plain r²SCAN's. The spectrum is of independent electrons on a finer mesh, with the empty bands raised by HSE06's shift. Tauc's line is fitted where α is 30,000 to 200,000 per cm, and no gap is given where it ends well below the cells' lowest transitions. The index is at 633 nm, from ε∞ in a finite field, with that spectrum's dispersion.", "check_against_measurements": {"summary": "Against measurements on dense films and bulk glasses of oxides and oxynitrides, this method's mean error, and its root-mean-square error in a change, were: density 1% low and 5% (45 cases); Young's modulus 18% low and 21% (29 cases); index 1% high and 3% (34 cases); dielectric constant κ 3% low and 37% (76 cases); Tauc gap 13% low and 23% (31 cases, and 1 with no value). Over amorphous materials of all sorts, they were 1% high and 2% for 50 bond lengths, and 1% high and 13% for 53 coordination numbers. No formation energy or thermal conductivity was compared.", "properties": {"density": {"bar": "met", "least_change_taken_as_resolved": "12%"}, "Young's modulus": {"bar": "missed, with an error in a change of 21% (23% among films), against a bar of 11% and 64% for predicting no change", "least_change_taken_as_resolved": "26%"}, "refractive index": {"bar": "missed, with an error in a change of 4.1% among films, against a bar of 3.5% and 19% for predicting no change", "least_change_taken_as_resolved": "7%"}, "dielectric constant κ": {"bar": "missed, with an error in a change of 37% (45% among films), against a bar of 15% and 90% for predicting no change", "least_change_taken_as_resolved": "57%"}, "mean bond length": {"bar": "missed, with an error in a change of 2.7% among films, against a bar of 2% and 22% for predicting no change", "least_change_taken_as_resolved": "4%"}, "mean coordination number": {"bar": "missed, with an error in a change of 13% (15% among films), against a bar of 10% and 69% for predicting no change", "least_change_taken_as_resolved": "17%"}}}, "atoms_in_the_cell": {"O": 54, "Sn": 9, "Zn": 36}, "density_g_per_cm3": 5.925, "youngs_modulus_gpa": 97.105, "mean_coordination": 4.533, "mean_bond_length_angstrom": 2.004, "formation_energy_ev_per_atom": -1.595, "bulk_modulus_gpa": 88.877, "shear_modulus_gpa": 36.841, "failures": [], "structure_from_the_learned_potential": {"cubic_cell_side_angstrom": 10.667, "positions_angstrom": {"O": [[4.025, 2.724, 1.346], [8.72, 9.942, 6.718], [3.135, 4.744, 10.531], [6.04, 2.999, 9.426], [2.925, 0.903, 6.644], [6.505, 4.725, 4.155], [7.891, 1.879, 5.32], [7.119, 8.376, 0.626], [0.568, 1.983, 0.088], [8.417, 2.865, 0.599], [0.486, 6.031, 4.271], [6.196, 5.069, 1.3], [4.914, 3.638, 6.225], [5.381, 6.864, 5.646], [2.435, 4.676, 6.002], [4.195, 8.033, 0.062], [9.073, 4.52, 2.818], [1.937, 7.684, 1.842], [10.388, 8.717, 3.625], [5.178, 10.115, 1.851], [2.734, 2.451, 4.381], [7.966, 0.375, 10.324], [6.777, 8.383, 8.377], [2.763, 7.319, 5.188], [1.826, 2.966, 8.073], [3.716, 4.823, 3.404], [7.36, 7.062, 2.982], [4.792, 7.774, 2.959], [4.945, 0.115, 9.812], [9.547, 6.868, 1.403], [10.485, 9.859, 0.754], [6.279, 2.113, 2.915], [8.06, 5.683, 9.717], [0.101, 4.592, 10.605], [0.392, 0.648, 5.401], [4.057, 8.944, 6.933], [3.071, 9.693, 3.848], [0.461, 8.409, 6.636], [10.344, 5.459, 7.683], [2.6, 10.648, 1.111], [6.016, 0.498, 7.379], [2.218, 6.603, 8.384], [6.154, 9.561, 4.731], [5.244, 5.744, 8.863], [10.642, 0.344, 8.666], [1.19, 3.835, 2.467], [7.382, 4.846, 7.0], [9.792, 1.655, 2.647], [7.942, 10.364, 2.761], [8.798, 6.913, 5.238], [10.494, 3.463, 5.502], [2.409, 9.934, 8.934], [10.021, 8.022, 9.595], [8.717, 2.569, 8.208]], "Sn": [[3.467, 8.967, 1.837], [6.618, 8.859, 2.574], [9.347, 6.543, 3.34], [4.063, 10.625, 7.971], [1.245, 0.104, 10.312], [4.384, 8.483, 4.958], [1.381, 4.15, 4.411], [10.17, 3.392, 1.497], [3.644, 6.469, 9.688]], "Zn": [[7.104, 6.122, 5.42], [8.698, 9.208, 10.476], [7.849, 3.809, 9.617], [4.073, 5.484, 5.366], [9.758, 1.96, 4.556], [1.528, 3.522, 9.878], [5.803, 8.942, 9.958], [5.627, 4.115, 7.893], [7.247, 3.859, 2.559], [9.223, 4.048, 6.946], [9.98, 6.047, 9.559], [6.672, 3.361, 5.47], [1.485, 7.747, 3.809], [2.238, 0.577, 4.653], [9.985, 10.338, 2.583], [5.395, 5.865, 2.933], [9.462, 1.574, 9.741], [10.051, 9.184, 8.06], [1.5, 4.891, 7.653], [4.399, 2.839, 3.311], [2.843, 4.404, 1.719], [7.74, 1.236, 1.525], [0.335, 7.915, 0.794], [3.219, 2.809, 6.437], [10.117, 9.559, 5.356], [10.426, 6.663, 6.191], [5.128, 3.883, 0.22], [8.197, 1.09, 7.063], [0.975, 1.298, 7.235], [2.29, 8.041, 7.06], [6.546, 1.125, 9.216], [4.344, 0.944, 0.862], [6.807, 0.705, 4.184], [7.003, 6.508, 8.309], [7.609, 6.42, 0.814], [6.823, 9.36, 6.737]]}}, "structure_relaxed_by_dft": {"cubic_cell_side_angstrom": 10.63, "positions_angstrom": {"O": [[3.99, 2.731, 1.353], [8.675, 9.911, 6.677], [3.142, 4.736, 10.479], [6.001, 2.986, 9.392], [2.898, 0.873, 6.614], [6.408, 4.696, 4.113], [7.879, 1.885, 5.295], [7.1, 8.349, 0.644], [0.556, 1.969, 0.091], [8.353, 2.888, 0.617], [0.503, 6.008, 4.257], [6.139, 5.075, 1.281], [4.901, 3.591, 6.197], [5.384, 6.85, 5.658], [2.45, 4.656, 6.015], [4.2, 8.001, 0.073], [9.036, 4.516, 2.826], [1.947, 7.625, 1.827], [10.354, 8.664, 3.594], [5.163, 10.08, 1.844], [2.739, 2.429, 4.365], [7.95, 0.375, 10.299], [6.796, 8.37, 8.363], [2.749, 7.293, 5.214], [1.832, 2.923, 8.06], [3.619, 4.828, 3.418], [7.342, 7.031, 3.003], [4.771, 7.744, 2.962], [4.92, 0.127, 9.787], [9.513, 6.843, 1.383], [10.449, 9.812, 0.753], [6.26, 2.093, 2.885], [8.02, 5.669, 9.668], [0.112, 4.581, 10.573], [0.376, 0.634, 5.356], [4.073, 8.901, 6.947], [3.046, 9.641, 3.831], [0.453, 8.392, 6.604], [10.307, 5.428, 7.655], [2.58, 10.608, 1.109], [6.0, 0.517, 7.351], [2.157, 6.598, 8.396], [6.121, 9.534, 4.724], [5.21, 5.755, 8.759], [10.604, 0.334, 8.621], [1.182, 3.805, 2.454], [7.361, 4.827, 6.938], [9.746, 1.649, 2.624], [7.926, 10.318, 2.776], [8.786, 6.908, 5.231], [10.499, 3.447, 5.485], [2.409, 9.859, 8.909], [10.003, 7.989, 9.555], [8.683, 2.565, 8.181]], "Sn": [[3.455, 8.933, 1.83], [6.599, 8.826, 2.585], [9.339, 6.542, 3.326], [4.049, 10.597, 7.951], [1.232, 0.091, 10.268], [4.362, 8.447, 4.965], [1.433, 4.152, 4.388], [10.124, 3.386, 1.494], [3.635, 6.466, 9.636]], "Zn": [[7.091, 6.112, 5.329], [8.678, 9.16, 10.449], [7.81, 3.8, 9.583], [4.104, 5.441, 5.39], [9.735, 1.971, 4.524], [1.537, 3.495, 9.857], [5.801, 8.92, 9.932], [5.619, 4.095, 7.856], [7.215, 3.856, 2.526], [9.201, 4.027, 6.901], [9.941, 6.023, 9.517], [6.667, 3.359, 5.444], [1.506, 7.724, 3.806], [2.222, 0.567, 4.622], [9.962, 10.304, 2.573], [5.325, 5.849, 2.902], [9.437, 1.571, 9.696], [9.983, 9.144, 8.019], [1.5, 4.864, 7.649], [4.391, 2.84, 3.305], [2.808, 4.422, 1.695], [7.705, 1.231, 1.528], [0.358, 7.867, 0.769], [3.204, 2.78, 6.424], [10.059, 9.511, 5.32], [10.427, 6.628, 6.166], [5.086, 3.87, 0.208], [8.137, 1.088, 7.044], [0.942, 1.294, 7.18], [2.268, 8.051, 7.086], [6.528, 1.119, 9.203], [4.327, 0.954, 0.885], [6.795, 0.705, 4.179], [6.991, 6.492, 8.232], [7.58, 6.396, 0.805], [6.79, 9.313, 6.702]]}}, "run_times": ["melt and quench on the learned potential PET-MAD-S 1.6 (with VASP's single points, to correct its pressure), 6 runs (99 atoms): 2,711 to 8,163 s each on 16 vCPUs (AMD EPYC, Intel Xeon).", "r²SCAN+rVV10 relaxation in VASP, 6 runs (99 atoms): 733 to 12,068 s each on 16 vCPUs (AMD EPYC, Intel Xeon).", "r²SCAN response to a field in VASP, 4 runs (99 atoms): 1,412 to 3,913 s each on 16 vCPUs (AMD EPYC, Intel Xeon).", "r²SCAN+rVV10 force constants in VASP, 4 runs (99 atoms): 1,835 to 2,139 s each on 16 vCPUs (AMD EPYC, Intel Xeon).", "r²SCAN+rVV10 elastic constants in VASP, 6 runs (99 atoms): 2,473 to 3,457 s each on 16 vCPUs (AMD EPYC, Intel Xeon).", "HSE06 levels in VASP, 4 runs (99 atoms): 203 to 467 s each on 16 vCPUs (AMD EPYC, Intel Xeon).", "r²SCAN optical spectrum in VASP, 4 runs (99 atoms): 1,488 to 3,703 s each on 16 vCPUs (AMD EPYC, Intel Xeon)."]}